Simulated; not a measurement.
{"formula": "Ag2CuF4", "space_group": "C2/m", "property": "relaxed structure and formation energy", "method": {"name": "r²SCAN", "program": "dft", "known_error": "On oxides and halides in our tests, it missed measured formation enthalpies by 0.07 eV per atom and volumes by 1% on average. Its competing phases and elements may have used any of our builds. Put on one zero, their energies agreed within 0.13 meV per atom in nine of ten, but about one magnetic run in fifty ended in another state."}, "notes": ["The hull is built from a list of measured and predicted phases of these elements, in the same method. Most of those were relaxed by a learned potential and then loosely by DFT, which in a few left the potential's cell as it was.", "In our tests the cohesive energies of 22 transition metals missed by 0.4 eV per atom on average, and a compound carries its elements' errors in proportion.", "A label such as F1 counts that element's sites, in the structure's order.", "The formation energy is relative to fcc Ag, fcc Cu and F₂ molecules.", "Its gap is called direct or indirect in the zone of the magnetic cell, which is twice as large as the crystal's primitive cell and folds its bands.", "r²SCAN can choose the wrong magnetic order, or give one to a crystal that really has none."], "caution": "Some of these results are doubtful; see the notes after them.", "structure": {"cell": {"a": 9.902, "b": 4.821, "c": 3.774, "beta": 91.84}, "sites": [["Ag", "4i", 0.3369, 0, 0.5147], ["Cu", "2a", 0, 0, 0], ["F", "2b", 0, 0.5, 0], ["F", "2c", 0, 0, 0.5], ["F", "4i", 0.1888, 0, 0.0199]], "relaxed_in": "r²SCAN", "before_relaxation": {"source": "a calculated one from the Alexandria database", "space_group": "I4/mmm", "cell": {"a": 4.056, "c": 12.145}, "sites": [["Ag", "4e", 0, 0, 0.3538], ["Cu", "2a", 0, 0, 0], ["F", "4c", 0, 0.5, 0], ["F", "4e", 0, 0, 0.1649]]}}, "values": {"formation_energy_eV_per_atom": -1.429, "energy_above_hull_meV_per_atom": 35, "cohesive_energy_eV_per_atom": 3.31, "band_gap_eV": 1.01, "gap_is_direct": false, "least_direct_gap_eV": 1.23, "density_g_per_cm3": 6.55, "volume_Å3_per_atom": 12.86, "magnetic_order": "antiferromagnetic", "kind_of_order_is_decided_in_this_method": true, "net_moment_μB_per_formula_unit": 0.0, "dimensions_of_bonding": 3, "is_polar": false, "nearest_neighbours_Å": {"Cu–F": 1.87, "Ag–F": 2.34}, "neighbours": {"Ag": "6 F (4 at 2.34 to 2.57 and 2 at 2.90 Å) and 2 Ag at 2.96 Å [2 more F at 3.00 Å]", "Cu": "6 F (2 at 1.87, 2 at 1.89 and 2 at 2.41 Å) [CuF₆ octahedron, uneven bonds]", "F1": "4 Ag (2 at 2.40 and 2 at 2.57 Å) and 2 Cu at 2.41 Å", "F2": "2 Cu at 1.89 Å (180° apart) and 4 Ag at 2.90 Å", "F3": "1 Cu at 1.87 Å and 2 Ag at 2.34 and 2.44 Å"}, "shortest_distances_of_other_pairs_Å": {"Ag–Cu": 3.4, "Cu–Cu": 3.77}, "lowest_mixture_of_other_formulas": [{"formula": "AgCuF3", "space_group": "P-1", "share_of_atoms": 0.714, "formation_energy_eV_per_atom": -1.578, "structure_is_from": "the Materials Project"}, {"formula": "AgF", "space_group": "P6_3/mmc", "share_of_atoms": 0.286, "formation_energy_eV_per_atom": -1.159, "structure_is_from": "our own calculations"}], "energy_above_that_mixture_meV_per_atom": 29}, "notes_on_the_results": {"notes": ["DFT reaches this structure both by itself and after a learned potential has taken the relaxation's first steps. No distortion of lower symmetry was looked for, except any that an order of spins or orbitals brings, so the crystal may be unstable against one.", "The crystal's relaxation began in space group I4/mmm with 7 atoms in the primitive cell, and didn't keep that symmetry.", "Through its 6 F, Ag shares a face with 1 Ag, edges with 2 Ag and 4 Cu, and corners with 6 Ag (Ag–F–Ag 112 to 180°) and 2 Cu. Through its 6 F, Cu shares edges with 8 Ag, and corners with 4 Ag and 4 Cu (Cu–F–Cu 180°).", "The crystal lies 35 meV per atom above another structure of this formula, one from our own calculations in space group P2_1/c. That structure has a formation energy of −1.465 eV per atom and 13.3 Å³ per atom, and is listed with 14 atoms in its primitive cell. On its own mesh of k-points, that structure's gap is 1.2 eV in r²SCAN (a full calculation may find another magnetic order, and a gap that differs by about 1 eV).", "The AgF in the mixture lies 20 meV per atom below a measured form, which is in space group Fm-3m (COD 9008598).", "Against the structure on which the magnetic orders were first compared, the lowest one's relaxation strains the crystal by up to 28.2% and shifts atoms by up to 0.77 Å.", "Without a U, the gap in r²SCAN of a compound with moments on an open d shell can be several times too narrow."]}, "run_times": {"relaxation_and_ground_state": ["The learned potential PET-MAD, first guess at the structure, which DFT may not use (7 atoms): 13 s on 4 vCPUs (AMD EPYC).", "r²SCAN single point, 27 runs: from 6 s (7 atoms, 100 k-points, spin-polarised) to 20 s (14 atoms, 128 k-points, spin-polarised, light settings) on 4 vCPUs, summing to 4.8 min.", "r²SCAN single point, 7 runs (spin-polarised): from 7 s (14 atoms, 144 k-points, light settings) to 64 s (28 atoms, 432 k-points) on 16 vCPUs (AMD EPYC), summing to 2.7 min.", "r²SCAN relaxation, 10 runs (spin-polarised): from 7 s (14 atoms, 64 k-points, 2 steps) to 1.9 min (28 atoms, 108 k-points, 16 steps) on 16 vCPUs (AMD EPYC), summing to 5.2 min.", "r²SCAN relaxation (7 atoms, 147 k-points, spin-polarised, 6 steps): 13 s on 4 vCPUs (AMD EPYC).", "r²SCAN single point with band energies, 2 runs (14 atoms, 864 k-points, spin-polarised): 25 s (bands at 12 k-points) and 32 s (bands at 125 k-points) on 16 vCPUs (AMD EPYC).", "Together these used 2.7 vCPU-hours."]}}